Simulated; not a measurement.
{"formula": "Au2ZrIn", "space_group": "Fm-3m", "property": "shifts of the vibrations at Γ with pressure", "method": {"name": "harmonic modes at Γ, from force constants by perturbation theory in r²SCAN, in cells with 2% less and more volume, with the shape and atoms relaxed", "program": "The DFT code, with our own scripts for the modes and their slopes", "known_error": "In our only test on a metal, Sb, the slope was nearly twice the measured one, while in 14 insulators without moments, half of 62 measured slopes, all under 10 cm⁻¹ per GPa, were met within 0.4."}, "notes": ["A Grüneisen parameter is −d ln ν/d ln V, and a slope is that times the frequency over the bulk modulus, both at zero pressure and 0 K.", "In our tests, two codes' Grüneisen parameters differed by up to 0.15 for lines above 170 cm⁻¹, and mostly by up to 0.4 for those from 90 to 150, and none under 90 was compared. For a line near 90 cm⁻¹ that pressure softens fast, they were −5.9 and −4.4.", "In our tests on 20 non-magnetic metals in r²SCAN, 1.5 times the k-points along each axis changed the highest line's Grüneisen parameter by 3% or less in 18, and by 10 and 14% in the other two.", "The k-points can move a metal's low modes far: in our tests a denser mesh raised one by half in one metal, and made a large imaginary one real in another.", "The values leave out spin–orbit coupling."], "caution": "Some of these results are doubtful; see the notes after them.", "structure": {"cell": {"a": 6.77}, "sites": [["Au", "8c", 0.25, 0.25, 0.25], ["Zr", "4a", 0, 0, 0], ["In", "4b", 0.5, 0.5, 0.5]], "relaxed_in": "r²SCAN", "starting_structure": "a measured one from the Crystallography Open Database"}, "values": {"highest_mode_slope_cm-1_per_GPa": 2.8, "highest_mode_gruneisen_parameter": 2.9, "least_gruneisen_parameter_of_modes_from_50_cm-1": 2.6, "modes": [{"frequency_cm-1": 83, "symmetry": "T2g", "allowed_in": "Raman", "gruneisen_parameter": 2.6, "slope_cm-1_per_GPa": 1.6, "kinetic_energy_and_motion": "Au 100%"}, {"frequency_cm-1": 113, "symmetry": "T1u", "allowed_in": "infrared", "gruneisen_parameter": 3.4, "slope_cm-1_per_GPa": 2.8, "kinetic_energy_and_motion": "In 36%, Au 34%, Zr 30%"}, {"frequency_cm-1": 132, "symmetry": "T1u", "allowed_in": "infrared", "gruneisen_parameter": 2.9, "slope_cm-1_per_GPa": 2.8, "kinetic_energy_and_motion": "Zr 55%, In 45%"}], "bulk_modulus_GPa": 138}, "ground_state": {"method": "r²SCAN", "program": "dft", "energy_above_hull_meV_per_atom": 29, "magnetic_order": "none"}, "notes_on_the_results": {"notes": ["If it's really a metal, free electrons largely hide the infrared lines.", "A separate calculation of its harmonic spectrum, by frozen waves, found no imaginary mode at its own wavevectors."]}, "run_times": {"this_property": ["r²SCAN relaxation in a fixed cell, 3 runs (4 atoms, 14×14×14 k-mesh, 1 step): 12 to 13 s each on 4 vCPUs (AMD EPYC), summing to 38 s.", "r²SCAN DFPT Γ-point phonons with their ground state, 3 runs (4 atoms, 14×14×14 k-mesh): 1.9 to 2.2 min each on 16 vCPUs (AMD EPYC), summing to 6.2 min.", "Together these used 1.7 vCPU-hours."]}}